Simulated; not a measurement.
{"formula": "SrMgBr4", "space_group": "P2/m", "property": "electric field gradients and quadrupole couplings", "method": {"name": "r²SCAN+rVV10", "program": "dft", "known_error": "In our tests on 74 crystals, 83 quadrupole couplings of various elements lay typically 10% from the measured ones, and within 25% four times in five, though small ones can be far off."}, "notes": ["The gradients are for atoms at rest. Vzz is the tensor's principal value of largest size. A coupling is the size of eQVzz/h, for the isotope's tabulated quadrupole moment Q (Stone, IAEA, INDC(NDS)-0833, 2021). A site's number counts its element's sites in the structure's order.", "The remaining notes are on the crystal's structure and ground state.", "The gap of a halide in r²SCAN+rVV10 is typically 25 to 35% too narrow, by our tests."], "structure": {"cell": {"a": 6.253, "b": 4.112, "c": 7.341, "beta": 91.52}, "sites": [["Sr", "1a", 0, 0, 0], ["Mg", "1f", 0, 0.5, 0.5], ["Br", "2m", 0.237, 0, 0.3636], ["Br", "2n", 0.2563, 0.5, 0.801]], "relaxed_in": "r²SCAN+rVV10", "starting_structure": "a calculated one from the Alexandria database"}, "values": {"sites": {"Sr": {"Vzz_1e21_V_per_m2": -4.12, "asymmetry": 0.4, "isotope": "87Sr", "quadrupole_coupling_size_MHz": 30.4, "highest_NQR_line_MHz": 5.0}, "Mg": {"Vzz_1e21_V_per_m2": 0.4, "asymmetry": 0.11, "isotope": "25Mg", "quadrupole_coupling_size_MHz": 1.93, "highest_NQR_line_MHz": 0.578}, "Br1": {"Vzz_1e21_V_per_m2": 9.94, "asymmetry": 0.74, "Vzz_axis": "along b", "isotope": "79Br", "quadrupole_coupling_size_MHz": 74.2, "highest_NQR_line_MHz": 40.3}, "Br2": {"Vzz_1e21_V_per_m2": 7.83, "asymmetry": 0.61, "Vzz_axis": "towards a neighbouring Mg", "isotope": "79Br", "quadrupole_coupling_size_MHz": 58.4, "highest_NQR_line_MHz": 31.0}}}, "ground_state": {"method": "r²SCAN+rVV10", "program": "dft", "energy_above_hull_meV_per_atom": 76, "magnetic_order": "none"}, "notes_on_the_results": {"notes": ["By Löwdin's projections, Br1's p orbital along the axis of Vzz holds 1.85 electrons, and the two across it 1.88 each on average; Br2's p orbital along the axis of Vzz holds 1.83 electrons, and the two across it 1.84 each on average. These counts move charge from anions to cations, so they compare only between sites with like neighbours, and to about 0.03 electron. In our tests an imbalance of under 0.2 electron followed the gradient poorly."]}, "run_times": {"this_property": ["r²SCAN+rVV10 single point with electric field gradients (6 atoms, 210 k-points): 21 s on 4 vCPUs (Intel Xeon).", "r²SCAN+rVV10 single point (6 atoms, 210 k-points): 24 s on 4 vCPUs (Intel Xeon).", "Together these used 3.0 vCPU-minutes."]}}